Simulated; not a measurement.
{"material": "amorphous Sb₂₂As₂₀S₃₂Se₂₆", "nominal_atomic_percent": {"As": 20.0, "S": 32.0, "Sb": 22.0, "Se": 26.0}, "how_its_cells_were_made": "A learned potential (a NEP) cooled 6 melts of about 100 atoms (starting temperature 1200 K) at 0.7 K/ps, under 0.3 GPa, and another, PET-MAD, annealed them. VASP, in r²SCAN+rVV10 without spin, then relaxed each glass's atoms and volume at 0 K. The melts were cooled under a load, which was chosen to bring six trial glasses near their measured densities. So fast a quench leaves more disorder than a real glass has, and the composition may really crystallise or unmix.", "cell": "Number 4 of 6. One cell's values scatter about the glass's.", "atoms_in_the_cell": {"As": 20, "S": 32, "Sb": 22, "Se": 26}, "structure": {"method": "A learned potential's quench, last relaxed in r²SCAN+rVV10 by our DFT code.", "cubic_cell_side_angstrom": 14.113, "positions_angstrom": {"As": [[12.65, 4.48, 10.38], [2.52, 1.91, 13.66], [7.05, 8.63, 1.71], [8.89, 12.16, 12.59], [10.97, 11.9, 6.87], [14.06, 7.0, 6.07], [10.13, 4.12, 12.64], [0.56, 1.71, 9.81], [5.62, 0.88, 8.01], [9.89, 2.5, 4.72], [5.36, 10.31, 0.92], [2.27, 13.87, 6.9], [4.73, 9.52, 4.58], [3.62, 13.02, 3.78], [8.02, 8.13, 12.05], [11.31, 11.51, 12.75], [12.01, 11.04, 2.47], [13.7, 10.12, 7.52], [8.5, 0.47, 5.2], [11.13, 9.39, 11.44]], "S": [[6.32, 9.91, 12.99], [13.25, 2.44, 8.2], [8.43, 5.25, 11.64], [3.76, 1.41, 1.41], [9.06, 5.72, 1.27], [13.41, 11.66, 4.16], [2.88, 10.73, 12.37], [12.45, 8.33, 6.93], [10.34, 2.85, 6.89], [13.29, 3.92, 4.51], [5.36, 9.55, 9.89], [6.11, 4.49, 3.43], [2.46, 2.29, 8.72], [6.37, 8.1, 3.83], [6.2, 13.05, 6.98], [1.68, 8.34, 5.9], [6.76, 6.26, 8.88], [0.62, 2.7, 1.41], [13.55, 9.84, 1.34], [3.53, 12.45, 9.25], [7.17, 0.76, 9.63], [10.83, 9.36, 3.53], [3.39, 5.8, 10.31], [6.2, 6.88, 0.59], [11.27, 3.21, 1.73], [11.98, 13.82, 0.96], [3.44, 8.9, 1.07], [0.33, 3.44, 11.36], [11.88, 10.93, 8.71], [5.68, 9.47, 6.61], [10.26, 6.19, 8.6], [9.97, 13.7, 7.84]], "Sb": [[8.84, 10.67, 4.06], [5.78, 0.83, 0.07], [11.18, 5.58, 2.52], [9.56, 0.23, 1.13], [12.35, 1.85, 3.48], [1.11, 10.36, 3.13], [8.02, 3.56, 2.06], [5.05, 4.51, 9.06], [8.55, 4.58, 9.24], [3.42, 8.23, 12.65], [5.23, 2.46, 4.45], [3.76, 10.06, 8.08], [1.22, 12.1, 10.25], [2.83, 7.02, 8.16], [1.11, 3.29, 6.85], [4.14, 6.53, 1.91], [11.3, 5.15, 6.64], [0.87, 5.49, 13.91], [4.97, 11.52, 11.32], [12.77, 0.95, 13.07], [7.91, 12.63, 8.71], [1.37, 4.03, 3.2]], "Se": [[0.9, 6.46, 2.25], [11.91, 5.76, 12.35], [0.87, 7.82, 12.68], [6.84, 0.72, 3.32], [9.02, 9.3, 10.23], [3.51, 5.27, 13.83], [6.78, 3.22, 13.91], [5.63, 11.58, 3.69], [0.26, 13.18, 7.98], [2.5, 11.79, 5.54], [3.98, 5.14, 6.74], [2.27, 12.42, 1.94], [9.08, 0.43, 12.61], [9.91, 8.62, 13.43], [1.08, 0.0, 13.22], [12.26, 13.15, 11.27], [10.88, 2.82, 10.68], [9.75, 5.9, 4.7], [9.0, 10.49, 6.7], [0.48, 6.01, 8.29], [0.72, 9.56, 9.62], [10.0, 13.08, 3.91], [8.53, 11.96, 0.87], [6.77, 2.58, 6.59], [4.27, 0.94, 12.09], [1.2, 1.11, 5.23]]}}, "density": {"method": "The volume that VASP's r²SCAN+rVV10 gave after the learned potential's quench.", "known_error": "It was about 4% under the measured density in 32 chalcogenide glasses and films.", "g_per_cm3": 4.29}, "thermal_conductivity": {"method": "Calculated by the harmonic theory of Allen and Feldman, in r²SCAN+rVV10 without spin, by our plane-wave PAW DFT code. That relaxed the cell's atoms again at its volume, to 0.003 eV/Å, and found its force constants by perturbation theory, at 300 eV and Γ. They were interpolated to 4×4×4 wavevectors, with the long-ranged forces of the Born charges. A mode's diffusivity sums its couplings to the others by the heat flux, and we gave that sum's delta function a Gaussian's standard deviation of 0.44 meV, which is four spacings of the lower half of the modes. The modes have Bose–Einstein statistics, and the structure is frozen at every temperature. Anharmonicity, the long free paths of sound waves, any electrons' heat and a film's interfaces are left out.", "known_error": "It usually reads low, and it failed its check on changes. For about 35 chalcogenide glasses and films at room temperature, it gave a median of about 0.75 of the measured value, and 0.6 to 1.15 for eight in ten. Most bulk selenides read about 0.7, as did Ge₂Sb₂Te₅, the best-measured film, while one laboratory's films and two Te-rich glasses mostly read high. It followed the changes among bulk Ge–Ga–Se glasses, but among like tellurides it did worse than assuming none. Other temperatures are unchecked, and many such glasses soften or crystallise below 600 K.", "at_300_k_w_per_m_k": 0.155, "along_x_y_and_z_at_300_k_w_per_m_k": [0.173, 0.134, 0.159], "by_temperature_w_per_m_k": {"100 K": 0.136, "150 K": 0.146, "200 K": 0.151, "250 K": 0.154, "300 K": 0.155, "400 K": 0.157, "500 K": 0.158, "600 K": 0.158}}, "dielectric_response": {"method": "Perturbation theory in r²SCAN+rVV10 by our DFT code, on one shifted k-point, with the ions' part from the harmonic modes at Γ. One soft mode can dominate that part in a cell.", "known_error": "These weren't checked against measurements, and defect levels in a quenched cell's gap can inflate them. In 99 chalcogenide cells the electronic constant was a median 6% above that of a method in VASP, and the static one 9%.", "electronic_dielectric_constant": 8.6, "static_dielectric_constant": 29.0, "mean_born_charges_e": {"As": 1.96, "S": -1.97, "Sb": 3.0, "Se": -1.63}}, "run_times": ["r²SCAN+rVV10 relaxation, perturbation theory with a field and Allen–Feldman sums in our DFT code (100 atoms): 750 s on 16 vCPUs (AMD EPYC)."]}